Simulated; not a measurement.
{"formula": "CrFeCoGa", "space_group": "F-43m", "property": "magnetocrystalline anisotropy and orbital moments", "method": {"name": "r²SCAN with spin–orbit coupling, by second variation with a local stand-in for r²SCAN's exchange–correlation kernel in the spins' response", "program": "dft", "known_error": "We haven't tested its orbital moments against measurements."}, "notes": ["In the calculated order, spins are opposed in all of the Cr–Fe pairs at 2.50 Å and in all of the Co–Fe pairs at 2.89 Å. The real crystal's pattern can be another.", "Orbital moments are means over a site's atoms, within atomic spheres, in second variation, and positive where parallel to the atom's spin.", "The finest k-mesh has 729 points, with 40 empty bands and a smearing of 0.1 eV.", "The remaining notes are on the crystal's structure and ground state.", "r²SCAN puts the magnetic metals Cr, Fe and Co too low in energy beside many of their compounds, so one that has been made can seem unstable, most of all where that element is among its competing phases.", "r²SCAN can give a metal moments that are too large, or that the real one lacks, and can choose the wrong order."], "values": {"anisotropy_constant_MJ_per_m3": null, "spin_magnetisation_T": 0.48, "orbital_moments_μB": {"spins along a": {"Cr": -0.017, "Fe": 0.04, "Co": 0.05}}}, "measured": ["Measured: saturation moment per atom 0.5175 μB (cubic quaternary Heusler, LiMgPdSn type, 8 K, magnetisation isotherm)."], "structure": {"cell": {"a": 5.773}, "sites": [["Cr", "4a", 0, 0, 0], ["Fe", "4c", 0.25, 0.25, 0.25], ["Co", "4d", 0.75, 0.75, 0.75], ["Ga", "4b", 0.5, 0.5, 0.5]], "relaxed_in": "r²SCAN", "starting_structure": "a calculated one from the Materials Cloud three-dimensional crystals database, as copied in the data set Massive Atomic Diversity"}, "ground_state": {"method": "r²SCAN", "program": "dft", "energy_above_hull_meV_per_atom": 182, "magnetic_order": "ferrimagnetic"}, "notes_on_the_results": {"notes": ["Spin–orbit coupling is added to the collinear state by second variation. In r²SCAN the spin moments within atomic spheres are Cr 2.43, Fe −1.98, Co 1.45 μB.", "The crystal and its order are cubic, so to second order in the coupling no direction is favoured. The fourth-order constant that is left isn't calculated. In a metal it is usually some hundredths of a MJ/m³, but can be much more where an atom has a large orbital moment."]}, "run_times": {"this_property": ["r²SCAN single point with force-theorem magnetic anisotropy (4 atoms, 9×9×9 k-mesh, spin-polarised): 24 s on 4 vCPUs (AMD EPYC)."]}}